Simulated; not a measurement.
{"formula": "Ta2V3W6", "space_group": "C2/m", "property": "magnetic ground state among collinear orders", "method": {"name": "r²SCAN", "program": "dft", "known_error": "On metals of V to Ni other than oxides and halides in our tests, it told rightly whether a magnet has a net moment or is an antiferromagnet in 82 of 96, made strong magnets' net moments 14% too large on average, and gave moments to 13 of 22 that have no magnetic order. Its competing phases and elements may have used any of our builds. Put on one zero, their energies agreed within 0.13 meV per atom in nine of ten, but about one magnetic run in fifty ended in another state."}, "notes": ["The moments are spins alone, and a site's is that within a sphere whose radius is about 0.4 of its atom's shortest bond.", "A label such as V1 counts that element's sites, in the structure's order.", "The values with spin–orbit coupling rest on a further run, with no atom moved and the spins started along c. All the others leave it out.", "Moments that are too large can reverse the polarisation's sign, as they do in iron.", "In our tests r²SCAN made most magnetic metals' net moments too large, a few by over half. A weak moment can be several times too large, and even a large one may not be real."], "caution": "Some of these results are doubtful; see the notes after them.", "values": {"magnetic_order": "ferromagnetic", "kind_of_order_is_decided_in_this_method": false, "net_moment_μB_per_formula_unit": 0.75, "magnetisation_T": 0.051, "site_moments_μB": {"V1": 0.77, "W1": -0.03}, "spin_polarisation_at_fermi_level_percent": -10, "with_spin_orbit": {"sizes_of_spin_moments_μB": {"V": {"from": 0.04, "to": 0.86}}, "net_spin_moment_μB_per_formula_unit": 0.97}, "without_it_on_the_same_k_points": {"sizes_of_spin_moments_μB": {"V": {"from": 0.05, "to": 0.85}}, "net_spin_moment_μB_per_formula_unit": 1.0}, "list_of_orders": [{"order": "spins opposed in none of the V1–V1 pairs at 2.75 Å, none at 4.42 Å and all at 14.29 Å", "energy_meV_per_magnetic_atom": -4.1}, {"order": "parallel spins", "energy_meV_per_magnetic_atom": 0}, {"order": "spins opposed in all of the V1–V1 pairs at 2.75 Å, all at 4.42 Å and half at 14.29 Å", "energy_meV_per_magnetic_atom": 5.9}, {"order": "spins opposed in half of the V1–V1 pairs at 2.75 Å, half at 4.42 Å and 1/4 at 14.29 Å (0.5 μB on V)", "energy_meV_per_magnetic_atom": 18.8}]}, "structure": {"cell": {"a": 28.269, "b": 4.42, "c": 2.746, "beta": 93.67}, "sites": [["Ta", "4i", 0.4536, 0, 0.6372], ["V", "2a", 0, 0, 0], ["V", "4i", 0.1836, 0, 0.4549], ["W", "4i", 0.0941, 0, 0.7325], ["W", "4i", 0.272, 0, 0.1846], ["W", "4i", 0.3606, 0, 0.9115]], "relaxed_in": "r²SCAN", "starting_structure": "a calculated one from the Alexandria database"}, "ground_state": {"method": "r²SCAN", "program": "dft", "energy_above_hull_meV_per_atom": 69}, "notes_on_the_results": {"notes": ["By their coarse meshes of k-points, the list's energies can be several meV off.", "The polarisation is averaged over about 0.1 eV, and is negative since it favours the minority spin.", "The magnetic order is undecided, since the lowest states are too close to rank with confidence. One of them has opposed spins and no net moment, and the values are for another.", "This is the lowest state found from ten collinear starts. The list's distances and energies, per magnetic atom, are from rougher runs with fewer k-points, on the structure relaxed from parallel spins. With the two compared states relaxed and with the full k-points, the best other state lies 0.1 meV per magnetic atom higher. The list leaves out further states, from +19.0 up. The atoms that count as magnetic here are 1/3 of the V."]}}